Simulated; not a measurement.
{"formula": "Cd3MnCl8", "space_group": "R-3m", "property": "magnetic ground state among collinear orders", "method": {"name": "r²SCAN+U+rVV10 (U = 1.7 eV on Mn)", "program": "dft", "known_error": "On oxides and halides with a U in our tests, it told rightly whether a magnet has a net moment or is an antiferromagnet in 158 of 184, missed measured ordered moments by 0.3 μB on average, and gave an order to 10 of 11 that really have none. Its competing phases and elements may have used any of our builds. Put on one zero, their energies agreed within 0.13 meV per atom in nine of ten, but about one magnetic run in fifty ended in another state."}, "notes": ["The moments are spins alone, and a site's is that within a sphere whose radius is about 0.4 of its atom's shortest bond.", "In our tests on five chlorides and bromides, the gap in r²SCAN with a U was up to 1.5 eV too narrow."], "caution": "Some of these results are doubtful; see the notes after them.", "values": {"magnetic_order": "antiferromagnetic", "kind_of_order_is_decided_in_this_method": true, "net_moment_μB_per_formula_unit": 0.0, "site_moments_μB": {"Mn": [4.52, -4.52]}, "list_of_orders": [{"order": "the ground state's order (spins opposed in 2/3 of the Mn–Mn pairs at 7.29 Å)", "energy_meV_per_magnetic_atom": -0.8}, {"order": "spins opposed in 1/3 of the Mn–Mn pairs at 7.29 Å", "energy_meV_per_magnetic_atom": -0.6}, {"order": "spins opposed in all of the Mn–Mn pairs at 7.29 Å", "energy_meV_per_magnetic_atom": -0.5}, {"order": "parallel spins", "energy_meV_per_magnetic_atom": 0}]}, "structure": {"cell": {"a": 7.6, "c": 17.451}, "sites": [["Cd", "9d", 0.5, 0, 0.5], ["Mn", "3b", 0, 0, 0.5], ["Cl", "6c", 0, 0, 0.249], ["Cl", "18h", 0.162, 0.838, 0.5813]], "relaxed_in": "r²SCAN+U+rVV10 (U = 1.7 eV on Mn)", "starting_structure": "a calculated one from the Alexandria database"}, "ground_state": {"method": "r²SCAN+U+rVV10", "program": "dft", "energy_above_hull_meV_per_atom": 3}, "notes_on_the_results": {"notes": ["By their coarse meshes of k-points, the list's energies can be several meV off.", "The crystal's relaxation began in space group C2/m with 12 atoms in the primitive cell, and ended within 0.03 Å of the higher symmetry of space group R-3m.", "Spins are opposed in 2/3 of the Mn–Mn pairs at 7.29 Å and in 2/3 at 7.60 Å. The spins form alternating (012) layers, 5.3 Å apart. With its spins parallel, the net moment is 5.00 μB per formula unit, which counts the spin outside the spheres too. The spins lie 7.3 Å or more apart and hardly couple, so they would be paramagnetic at all but the lowest temperatures.", "This is the lowest state found from eight collinear starts. The list's distances and energies, per Mn, are from rougher runs with fewer k-points, on the structure relaxed from parallel spins. With the two compared states relaxed and with the full k-points, this state lies 0.8 meV per Mn below parallel spins."]}}